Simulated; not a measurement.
{"reaction": "SiMe(OMe)3 + NH3 → SiMe(NH2)(OMe)2 + MeOH", "what": "Exchange of OMe in trimethoxy(methyl)silane with NH3, in the gas", "ligands": {"Me": "methyl", "OMe": "methoxo", "NH2": "amido"}, "about": "Each species is calculated as one uncharged molecule in vacuum, in its lowest form found, whatever its form in a real solid, liquid or vapour. Molecules are chosen to fill series, and some have never been made.", "series": ["Exchange of X in SiMeX3 with NH3, in the gas", "Exchange of OMe in Si(OMe)3Z with NH3, in the gas", "Exchange of OMe in SiMe(OMe)3 with a co-reactant, in the gas"], "method": {"program": "The DFT code, in Gaussian basis sets, with all electrons and scalar relativity (X2C).", "structures": "Shapes, conformers and spins were searched with the learned potential OrbMol-v2. The lowest few of each spin were then relaxed in PBE0-D3(BJ), which also gave the harmonic vibrations. That used x2c-TZVPPall on C and H, and the energies' basis on other atoms.", "energies": "Single points on those structures, each with a search for lower electronic states, in x2c-TZVPPall (quadruple zeta from K on) with added diffuse functions, and with no counterpoise correction. Open shells are unrestricted, and so is a singlet where that lowers it. Each species has the spin that is lowest in ωB97M-V, which is the main method. ωB97M(2) is a double hybrid.", "CCSD(T)": "On restricted Hartree–Fock orbitals, in x2c-TZVPPall, plus MP2's change on going to x2c-QZVPPall with added diffuse functions. Hf to Hg instead have cc-pwCVTZ-PP and cc-pwCVQZ-PP, with core potentials. The valence is correlated, with any shells just under it, and the rest is frozen. It isn't extrapolated to a complete basis.", "thermal_terms": "An ideal gas at 1 bar, of rigid rotors with PBE0-D3(BJ)'s unscaled harmonic vibrations. The entropy of modes under about 100 cm⁻¹ is damped by Grimme's formula. Only one conformer counts, so entropies and free energies of floppy molecules are rough. All the methods share these terms, and the spin–orbit shift.", "charges_and_bond_orders": "Intrinsic charges and spin populations come from the DFT code's own form of intrinsic atomic orbitals, and bond orders are Wiberg–Mayer indices in similar orbitals.", "spin_orbit_coupling": "Only degenerate radicals' first-order lowering is counted, from their PBE0 orbitals, or for a free atom from the DFT code's built-in PBE atom."}, "check_against_measurements": "This reaction counts as unchecked, as the check had too few cases like it. On 30 measured exchange enthalpies (nearly all the mean, per ligand, of replacing all of a centre's halides, methyls or hydrides with HF or water), ωB97M-V is off by a mean of 5 kJ/mol (11%), and passes the marks that were set beforehand.", "check_of_the_search": "Of 139 random reactions that were searched again, with 2.5 times the effort and other random starts, 0 of 263 species and 2 of 32 saddles came out over 4 kJ/mol lower. The largest fall in a barrier was 41 kJ/mol (13%). The reaction enthalpies moved by a mean of 0.1 kJ/mol (0.04%). That leaves out 1 whose repeat hadn't ended.", "products_less_reactants": {"enthalpy_at_298_K_kJ_per_mol": {"ωB97M-V": 48.1, "PBE0-D3(BJ)": 44.8, "r²SCAN-D4": 49.9, "ωB97M(2)": 48.7, "CCSD(T)": 50.5}, "agreement": "The 5 values agree on its sign. They span 6 kJ/mol, or 12% of ωB97M-V's.", "its_parts_kJ_per_mol": {"ωB97M-V electronic energy": 49.6, "spin–orbit shift": 0.0, "PBE0-D3(BJ) zero-point energy": 0.0, "heating to 298 K": -1.5}, "PBE0-D3(BJ)_entropy_at_298_K_J_per_mol_K": 21, "ωB97M-V_Gibbs_energy_at_1_bar_kJ_per_mol": {"298 K": 42, "500 K": 36, "700 K": 29}, "D3(BJ)_dispersion's_part_of_PBE0's_value_kJ_per_mol": 1.7}, "barrier": {"path": "One step, in the reactant's spin, in which one molecule of the co-reactant binds to the centre, and passes a hydrogen to the leaving ligand's donor atom. No other mechanism was searched, and one may be faster. Any complex of the two reactants isn't calculated here. Where a Lewis acid meets a base such as NH3 or H2O, the barrier from their complex can be higher by 100 kJ/mol or more.", "search": "It's the lowest found in 32 tries with the learned potential OrbMol-v2, refined in PBE0-D3(BJ). Only the potential's own saddle, which lies close by, was followed downhill to both sides.", "check_against_measurements": "This kind of step is unchecked, as the check had no such case. A check on 9 measured activation energies (of β-hydride elimination from alkyls of B, Al and Ga, and of the decay of SiH4, Si2H6 and GeH4) missed its marks, as only 5 gave a saddle in PBE0. With ωB97M-V added for such saddles, 9 of the same cases give one, and ωB97M-V is off by a mean of 10 kJ/mol (6.3%), and most on Si2H6, whose saddle lies under its products. Its changes between like molecules are 83% off, and too few are clear for a verdict.", "from_the_separate_reactants_to_the_saddle_without_tunnelling": {"enthalpy_at_298_K_kJ_per_mol": {"ωB97M-V": 121.9, "PBE0-D3(BJ)": 111.2, "r²SCAN-D4": 111.5, "ωB97M(2)": 125.9, "CCSD(T)": 128.5}, "agreement": "The 5 values agree on its sign. They span 17 kJ/mol, or 14% of ωB97M-V's.", "its_parts_kJ_per_mol": {"ωB97M-V electronic energy": 128.5, "spin–orbit shift": 0.0, "PBE0-D3(BJ) zero-point energy": 0.0, "heating to 298 K": -6.6}, "PBE0-D3(BJ)_entropy_at_298_K_J_per_mol_K": -173, "ωB97M-V_Gibbs_energy_at_1_bar_kJ_per_mol": {"298 K": 174, "500 K": 207, "700 K": 239}, "D3(BJ)_dispersion's_part_of_PBE0's_value_kJ_per_mol": -12.7}, "saddle_in_PBE0-D3(BJ)": {"imaginary_wavenumber_cm⁻¹": 953, "breaking": [{"bond": "N–H", "length_Å": 1.208, "order": 0.5}, {"bond": "Si–O", "length_Å": 2.099, "order": 0.31}], "forming": [{"bond": "O–H", "length_Å": 1.261, "order": 0.35}, {"bond": "Si–N", "length_Å": 1.855, "order": 0.6}], "moving_hydrogen's_intrinsic_charge_e": 0.35, "centre's_intrinsic_charge_e": 1.61, "atoms_Å": "Si 0.000 0.000 0.000; C 1.185 1.156 -0.856; H 1.373 0.833 -1.880; H 2.138 1.224 -0.330; H 0.773 2.167 -0.898; C 1.533 -1.447 1.744; O 0.570 -1.355 0.727; H 1.837 -2.493 1.821; H 2.422 -0.848 1.520; H 1.134 -1.114 2.703; C -0.163 -1.666 -2.125; O -0.794 -0.747 -1.280; H 0.147 -2.563 -1.581; H -0.862 -1.958 -2.912; H 0.727 -1.240 -2.609; C 1.226 2.029 2.158; O 0.305 1.053 1.790; H 1.217 2.898 1.486; H 2.245 1.624 2.156; H 1.019 2.388 3.172; N -1.597 0.724 0.605; H -0.904 1.208 1.468; H -2.031 1.334 -0.075; H -2.272 0.016 0.866"}}, "rates": {"method": "Transition-state theory for this one path, with no tunnelling or recrossing, for a free precursor molecule in 100 Pa of the co-reactant. It's capped where the step or its reverse would outrun the collisions of hard spheres 5 Å across. Where the two bind by over about 90 kJ/mol, most of the precursor can be held as their complex, and reacts more slowly than this. It's the forward rate alone, in the high-pressure limit, so a small molecule at a reactor's pressure can be far slower, and a surface far faster. The rates aren't checked against measurements, and an error of 10 kJ/mol changes one 8-fold at 300 °C. The methods share their entropies, whose error can be tenfold too, and isn't in the spread.", "200 °C": {"log10_of_the_rate_per_s": {"ωB97M-V": -12.4, "PBE0-D3(BJ)": -11.2, "r²SCAN-D4": -11.2, "ωB97M(2)": -12.8, "CCSD(T)": -13.1}, "spread_across_methods_in_powers_of_ten": 1.9, "in_ωB97M-V": {"set_by": "the saddle", "ΔH_kJ_per_mol": 122, "log10_of_the_prefactor_of_exp(−ΔH/RT)_per_s": 1.1}}, "300 °C": {"log10_of_the_rate_per_s": {"ωB97M-V": -9.8, "PBE0-D3(BJ)": -8.9, "r²SCAN-D4": -8.9, "ωB97M(2)": -10.2, "CCSD(T)": -10.4}, "spread_across_methods_in_powers_of_ten": 1.6, "in_ωB97M-V": {"set_by": "the saddle", "ΔH_kJ_per_mol": 123, "log10_of_the_prefactor_of_exp(−ΔH/RT)_per_s": 1.3}}, "400 °C": {"log10_of_the_rate_per_s": {"ωB97M-V": -8.1, "PBE0-D3(BJ)": -7.2, "r²SCAN-D4": -7.2, "ωB97M(2)": -8.4, "CCSD(T)": -8.6}, "spread_across_methods_in_powers_of_ten": 1.3, "in_ωB97M-V": {"set_by": "the saddle", "ΔH_kJ_per_mol": 124, "log10_of_the_prefactor_of_exp(−ΔH/RT)_per_s": 1.5}}}, "species": [{"species": "SiMe(OMe)3", "name": "trimethoxy(methyl)silane", "formula": "C4H12O3Si", "spin": "singlet", "starts_relaxed": {"by the learned potential": 32, "by DFT, until clearly higher": 3}, "in_PBE0-D3(BJ)": {"bonds_to_the_centre": [{"ligand": "Me", "count": 1, "distances_Å": {"Si–C": 1.848}, "bond_order": 0.83, "relaxed_force_constant_N_per_m": 310, "ligand's_intrinsic_charge_e": -0.32}, {"ligand": "OMe", "count": 2, "distances_Å": {"Si–O": 1.631}, "bond_order": 0.77, "relaxed_force_constant_N_per_m": 478, "ligand's_intrinsic_charge_e": -0.46}, {"ligand": "OMe", "count": 1, "distances_Å": {"Si–O": 1.642}, "bond_order": 0.75, "relaxed_force_constant_N_per_m": 454, "ligand's_intrinsic_charge_e": -0.47}], "angles_degrees": {"C–Si–O": [107, 112, 114], "O–Si–O": [105, 108, 112]}, "centre's_charge_e": {"intrinsic": 1.7, "Bader": 3.17}, "dipole_moment_D": 1.15, "highest_filled_level_eV": -8.06, "orbital_gap_eV": 7.87, "zero_point_energy_kJ_per_mol": 434.5, "entropy_at_298_K_J_per_mol_K": 463, "strongest_harmonic_infrared_bands_[cm⁻¹,km/mol]": [[860, 162], [880, 150], [1147, 557], [1217, 284], [3018, 134]], "atoms_Å": "Si 0.000 0.000 0.000; C 1.064 1.033 -1.103; H 1.207 0.538 -2.064; H 2.045 1.200 -0.653; H 0.609 2.007 -1.292; C 1.672 -1.713 1.240; O 0.629 -1.469 0.326; H 1.789 -2.792 1.345; H 2.620 -1.298 0.883; H 1.450 -1.285 2.221; C -2.453 -1.039 -0.287; O -1.413 -0.225 -0.782; H -2.766 -0.725 0.714; H -3.304 -0.951 -0.962; H -2.144 -2.086 -0.242; C -0.746 2.000 1.637; O -0.221 0.706 1.466; H -1.716 2.111 1.141; H -0.067 2.764 1.244; H -0.882 2.178 2.704"}}, {"species": "NH3", "name": "ammonia", "formula": "H3N", "smiles": "N", "spin": "singlet"}, {"species": "SiMe(NH2)(OMe)2", "name": "aminodimethoxy(methyl)silane", "formula": "C3H11NO2Si", "spin": "singlet", "starts_relaxed": {"by the learned potential": 32, "by DFT, until clearly higher": 3}, "in_PBE0-D3(BJ)": {"bonds_to_the_centre": [{"ligand": "Me", "count": 1, "distances_Å": {"Si–C": 1.853}, "bond_order": 0.83, "relaxed_force_constant_N_per_m": 302, "ligand's_intrinsic_charge_e": -0.32}, {"ligand": "NH2", "count": 1, "distances_Å": {"Si–N": 1.705}, "bond_order": 0.87, "relaxed_force_constant_N_per_m": 388, "ligand's_intrinsic_charge_e": -0.37}, {"ligand": "OMe", "count": 2, "distances_Å": {"Si–O": 1.642}, "bond_order": 0.76, "relaxed_force_constant_N_per_m": 442, "ligand's_intrinsic_charge_e": -0.47}], "angles_degrees": {"C–Si–N": [116], "C–Si–O": [104, 113], "N–Si–O": [102, 112], "O–Si–O": [111]}, "centre's_charge_e": {"intrinsic": 1.63, "Bader": 3.15}, "dipole_moment_D": 0.45, "highest_filled_level_eV": -7.34, "orbital_gap_eV": 7.11, "zero_point_energy_kJ_per_mol": 389.9, "entropy_at_298_K_J_per_mol_K": 438, "strongest_harmonic_infrared_bands_[cm⁻¹,km/mol]": [[897, 186], [914, 197], [1142, 218], [1153, 177], [1216, 172]], "atoms_Å": "Si 0.000 0.000 0.000; C 0.248 -1.009 -1.534; H -0.704 -1.225 -2.023; H 0.869 -0.470 -2.253; H 0.742 -1.953 -1.300; N 1.424 0.466 0.812; H 2.235 0.823 0.340; H 1.642 0.087 1.717; C -1.212 2.371 0.321; O -0.861 1.298 -0.521; H -0.362 2.701 0.924; H -2.028 2.095 0.996; H -1.546 3.202 -0.302; C -2.113 -1.317 0.989; O -0.812 -0.816 1.174; H -2.507 -1.619 1.960; H -2.114 -2.192 0.331; H -2.783 -0.564 0.562"}}, {"species": "MeOH", "name": "methanol", "formula": "CH4O", "smiles": "CO", "spin": "singlet"}], "run_times": ["search over shapes, conformers and spins, with the learned potential OrbMol-v2, 4 runs (4 to 20 atoms): 11 to 50 s each on 4 vCPUs (AMD EPYC).", "PBE0-D3(BJ) relaxations and vibrations, in the DFT code, 2 runs (18 to 20 atoms): 53 to 64 s each on 8 vCPUs (AMD EPYC).", "single points in four functionals, with PBE0's charges and bond orders, in the DFT code, 3 runs (18 to 24 atoms): 51 to 84 s each on 8 vCPUs (AMD EPYC).", "PBE0-D3(BJ) relaxations and vibrations, in the DFT code, 2 runs (4 to 6 atoms): 7 to 16 s each on 4 vCPUs (AMD EPYC).", "single points in four functionals, with PBE0's charges and bond orders, in the DFT code, 2 runs (4 to 6 atoms): 15 to 20 s each on 4 vCPUs (AMD EPYC).", "CCSD(T) in a triple-zeta basis, and MP2 in a quadruple-zeta one, in the DFT code, 2 runs (18 to 20 atoms): 118 to 241 s each on 16 vCPUs (AMD EPYC).", "CCSD(T) in a triple-zeta basis, and MP2 in a quadruple-zeta one, in the DFT code, 2 runs (4 to 6 atoms): 3 to 5 s each on 4 vCPUs (AMD EPYC).", "search for the saddle point, with the learned potential OrbMol-v2 (24 atoms): 653 s on 4 vCPUs (AMD EPYC).", "PBE0-D3(BJ) saddle search and vibrations, in the DFT code (24 atoms): 94 s on 8 vCPUs (AMD EPYC).", "CCSD(T) in a triple-zeta basis, and MP2 in a quadruple-zeta one, in the DFT code (24 atoms): 386 s on 32 vCPUs (AMD EPYC)."]}